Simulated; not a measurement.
{"formula": "BaAgGaF6", "space_group": "P312", "property": "infrared spectrum", "method": {"name": "r²SCAN, from the harmonic vibrations at Γ and the Born charges", "program": "dft", "known_error": "In our tests of r²SCAN on 200 measured infrared and Raman lines of 41 crystals, half of the frequencies were within 1.6% and nine in ten within 7%, soft ones worst, but no intensity was compared with a measurement."}, "notes": ["By symmetry, the optical modes are 3A1, seen in Raman spectra alone; 5A2, seen in infrared spectra alone; and 8E, seen in both Raman and infrared spectra.", "Only a few kinds of bond are examined in naming a mode's motion, so it may also stretch others.", "The lines are at their harmonic, transverse frequencies, and a negative one is imaginary. Stability away from Γ wasn't calculated. Intensities are areas, averaged over directions and for a mole of the formula as it's written. A relative one has the largest as 100, and is null where symmetry forbids the line. Brackets give the direction of the field that is absorbed. Only the main shares of the kinetic energy are given.", "The remaining notes are on the crystal's structure and ground state.", "r²SCAN puts Cu's and Ag's filled d levels too high, so such a compound's gap is typically 1 to 2 eV too narrow, and can close."], "caution": "Some of these results are doubtful; see the notes after them.", "structure": {"cell": {"a": 5.794, "c": 5.236}, "sites": [["Ag", "1a", 0, 0, 0], ["Ba", "1d", "1/3", "2/3", 0.5], ["Ga", "1e", "2/3", "1/3", 0], ["F", "6l", 0.4003, 0.0627, 0.7918]], "relaxed_in": "r²SCAN", "starting_structure": "a calculated one from the Alexandria database"}, "values": {"infrared_active_lines": 13, "strongest_line_cm-1": null, "as_calculated_for_the_unstable_structure": {"strongest_line_cm-1": 464, "its_intensity_km_per_mol": 554, "total_intensity_km_per_mol": 1940, "highest_polar_longitudinal_frequency_cm-1": 522, "lines": [{"frequency_cm-1": -45, "symmetry": "A2 (∥ c)", "relative_intensity": 5, "raman_active": false, "kinetic_energy": "F 58%, Ag 25%"}, {"frequency_cm-1": 68, "symmetry": "E (⊥ c)", "relative_intensity": 7, "raman_active": true, "kinetic_energy": "F 88%", "motion": "turns GaF₆ groups"}, {"frequency_cm-1": 74, "symmetry": "A2 (∥ c)", "relative_intensity": 4, "raman_active": false, "kinetic_energy": "Ag 46%, Ba 41%"}, {"frequency_cm-1": 100, "symmetry": "E (⊥ c)", "relative_intensity": 7, "raman_active": true, "kinetic_energy": "Ba 56%, Ag 38%"}, {"frequency_cm-1": 161, "symmetry": "E (⊥ c)", "relative_intensity": 42, "raman_active": true, "kinetic_energy": "F 60%, Ag 25%"}, {"frequency_cm-1": 186, "symmetry": "A2 (∥ c)", "relative_intensity": 17, "raman_active": false, "kinetic_energy": "F 64%, Ba 20%, Ga 15%"}, {"frequency_cm-1": 196, "symmetry": "E (⊥ c)", "relative_intensity": 2, "raman_active": true, "kinetic_energy": "F 83%", "motion": "bends GaF₆ groups"}, {"frequency_cm-1": 223, "symmetry": "A1", "relative_intensity": null, "raman_active": true, "kinetic_energy": "F 100%", "motion": "bends GaF₆ groups"}, {"frequency_cm-1": 261, "symmetry": "E (⊥ c)", "relative_intensity": 20, "raman_active": true, "kinetic_energy": "F 78%, Ga 21%", "motion": "bends GaF₆ groups"}, {"frequency_cm-1": 277, "symmetry": "A2 (∥ c)", "relative_intensity": 26, "raman_active": false, "kinetic_energy": "F 64%, Ga 33%", "motion": "bends GaF₆ groups"}, {"frequency_cm-1": 299, "symmetry": "E (⊥ c)", "relative_intensity": 61, "raman_active": true, "kinetic_energy": "F 81%, Ga 18%", "motion": "bends GaF₆ groups"}, {"frequency_cm-1": 321, "symmetry": "A1", "relative_intensity": null, "raman_active": true, "kinetic_energy": "F 100%", "motion": "bends GaF₆ groups"}, {"frequency_cm-1": 357, "symmetry": "E (⊥ c)", "relative_intensity": 8, "raman_active": true, "kinetic_energy": "F 100%", "motion": "stretches Ga–F antisymmetrically"}, {"frequency_cm-1": 455, "symmetry": "A2 (∥ c)", "relative_intensity": 52, "raman_active": false, "kinetic_energy": "F 77%, Ga 23%", "motion": "stretches Ga–F antisymmetrically"}, {"frequency_cm-1": 464, "symmetry": "E (⊥ c)", "relative_intensity": 100, "raman_active": true, "kinetic_energy": "F 78%, Ga 22%", "motion": "stretches Ga–F antisymmetrically"}, {"frequency_cm-1": 529, "symmetry": "A1", "relative_intensity": null, "raman_active": true, "kinetic_energy": "F 100%", "motion": "stretches Ga–F symmetrically"}]}}, "ground_state": {"method": "r²SCAN", "program": "dft", "energy_above_hull_meV_per_atom": 51, "magnetic_order": "none"}, "notes_on_the_results": {"notes": ["No line or strength counts as a value, since the structure is unstable.", "The Born charges, as means over directions and each element's atoms, are 1.26 for Ag, 2.66 for Ba, 3.01 for Ga and −1.16 for F. A line's dipole needn't follow from the mean Born charges, since their principal values run from 0.86 to 1.46 for Ag and from −1.61 to −0.69 for F.", "An imaginary frequency means that in r²SCAN the crystal would distort along that vibration. Moving the atoms along the vibration at 45i cm⁻¹ would lower the space group to P3."]}, "run_times": {"this_property": ["r²SCAN DFPT Γ-point phonons, permittivity and Born charges with their ground state (9 atoms, 80 k-points, further k-points of its own for the field's response): 24 s on 16 vCPUs (AMD EPYC)."]}}